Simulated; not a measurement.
{"property": "capture of carriers at a defect's level", "host": "crystalline InGaZnO₄, with Ga and Zn ordered in rows", "formula": "InGaZnO4", "space_group": "P2/m", "defect": "Al on a site of Zn next to a vacancy of O", "symbol": "Al_Zn–v_O", "level": "(+3/+2)", "lies_on": "site 4 of O's 4 kinds (3 In and 1 Zn at a mean 2.12 Å in the crystal)", "series": ["Capture at the levels of Al_Zn–v_O in crystalline InGaZnO₄, with Ga and Zn ordered in rows", "Capture at the (+3/+2) level of Al_Zn in crystalline InGaZnO₄, with Ga and Zn ordered in rows, alone and with a neighbouring defect", "Capture at the (+3/+2) level of v_O in crystalline InGaZnO₄, with Ga and Zn ordered in rows, alone and with a neighbouring defect"], "method": "Every value is calculated by DFT, and not measured, in our plane-wave PAW DFT code. Each is under its method's name: the screened hybrid HSE06; DD-r²SCAN, which is r²SCAN with a share of 1/ε∞ = 0.247 of unscreened exact exchange; the middle-range hybrid HISS; or plain r²SCAN, whose gap is too narrow. The cell has 168 sites, on r²SCAN's lattice, with one mean-value k-point and smooth cutoffs centred on 510 eV (HSE06 and HISS) and 540 eV (DD-r²SCAN and r²SCAN). Each charge's start came from a search of many sites, shapes and spins in r²SCAN and HSE06, on an earlier build. HSE06 relaxed those starts. To find two states that a downhill path joins, one charge's structure is then given the other charge and relaxed. Each method relaxed both states at those spins, and followed each along the line through the minima, with closed shells kept unpolarised. Lower electronic states were searched for at both minima's structures, and not at the other points. The points take a looser SCF tolerance than the default, which moved a test's energy by under 0.2 meV. Where the carrier leaves its orbital on the defect, the difference of the two curves is extended as a straight line. Levels have Kumagai and Oba's correction (Phys. Rev. B 89, 195205), and count from that method's own band edges. The ions beyond the cell are added, as a second vibration that a point charge displaces, to the relaxation energies, Huang–Rhys factors, light, barriers and cross-sections. Cross-sections follow Alkauskas, Yan and Van de Walle (Phys. Rev. B 90, 075202), on each method's anharmonic curves. All take HSE06's electron–phonon coupling with the bands within 26 meV of the edge, uncorrected for the cell's charge, and a point charge's Sommerfeld factor at HSE06's harmonic mean mass. That analysis is by our own code. There is no spin–orbit coupling, dispersion term, vibrational entropy or narrowing of the gap by vibrations.", "lab_check": {"result": "This kind missed most of the marks that were set before it was compared with measurements. Only its levels passed. The figures are HSE06's, mostly for Si, Ge and GaN, and no gate oxide or silicon nitride was checked.", "levels": "Passed in HSE06 and DD-r²SCAN, and missed in the other two. 55 of 57 were found, and missed by 0.13 eV on average (10% of the gap), and by up to 0.67. DD-r²SCAN's missed by 0.13, HISS's by 0.18 and r²SCAN's by 0.28. Differences within a host missed by 0.14 eV, which is 90% of their mean size, though those over 0.2 eV had the right sign in 93% of pairs. The only three in oxides (Ga₂O₃ and ZnO) were all about 0.4 eV too shallow (34 to 71% of their depth). HSE06's gaps of GaN and AlN are 8% too narrow, and the other hybrids' 5 to 16% too wide. Oxides' gaps may be further off.", "relaxation_energies": "Missed. 20 were too large by 0.17 eV on average (53% of the measured mean), as an offset and not a factor, and the other hybrids' were larger still. In GaN about 0.07 eV of that comes from how the measured ones are defined. Changes within a host were good to 28%, and those over 0.1 eV had the right sign in 96% of pairs. Ten phonon energies were 37% too low, largely as they leave out the ions beyond the cell.", "light": "Missed. All 16 energies were too low, by 0.45 eV on average (17%; DD-r²SCAN's missed by 12% and HISS's by 11%) and by up to 1.3 in ZnO, though changes over 0.2 eV within a host all had the right sign. Ten widths in GaN were within 11% on average, but their order was unreliable.", "cross_sections": "Missed badly. 30 of 44 got a value. The 16 that release under three times their relaxation energy were off by a median factor of 10, and by up to 10⁵. The other 14 were off by a median factor of about 6,000, and by up to 10¹⁰ or more, nearly all too low, as were all 7 at attractive centres.", "barriers": "Missed. The cross-sections' own had a value for only 11, which missed by 0.02 eV on average, or as much as their size. Of the 16 classical barriers on the curves, 8 were under 0.1 eV, and the rest were 0.12 to 2.3 eV. So a high barrier or a small cross-section here doesn't show that the real capture is slow."}, "known_error": "A random sample, of 69 levels of 25 defects, was repeated in HSE06 in a cell about twice as large, at one k-point. In gaps over 2 eV the levels moved by 0.3% of the gap on average, the relaxation energies by 1.5% of their mean and the barriers by 5% of theirs. In narrower gaps those were 1.3%, 7% and 27%, the last mostly in a few cases. Cross-sections typically moved under twofold, but at worst by over 10⁵ (in Ge). By the later, fuller set of those repeats, about one in nine distances between the minima, and one in seven Huang–Rhys factors, moved by 10% or more. Searching 26 crossings in all coordinates changed their barriers by about 20% of their mean, and lowered 5 by over 0.1 eV. In a small cell, VASP's HSE06 repeated 172 sums of the two relaxation energies to 0.3% of their mean in the wider gaps, and to 0.5% in the narrower. In one more it ended in another electronic state, and was 55% higher. A barrier that rests on an extended curve is rough. Searching 61 defects again, with three times the random moves, found a lower state at 7 of their 183 stable charges (4%).", "definitions": "Q is the mass-weighted distance along the straight line from the higher charge's minimum (x = 0) to the lower's (x = 1). A charge's relaxation energy is its energy at the other's structure above its own minimum. Its phonon energy is from the cell's curvature along Q about that minimum, and its Huang–Rhys factor counts the phonons in its relaxation. A barrier on the curves is the least classical energy at which the two states meet, with the carrier at its band's edge. Tunnelling or a crossing off the line can make a real activation energy far lower, and a repulsive centre's field adds to it. Marcus's is (released − λ)²/4λ, for the mean relaxation energy λ, where the two are within twofold. A capture is inverted if it releases more than the final charge's relaxation energy. Light's energies are vertical ones, between the level and that band's edge. They're given where they lie in the gap and both charges keep the carrier on the defect, and don't show that it glows. A width is at half height, for a Gaussian. It takes one vibration along the line for all those in the cell, and so is narrower than they would give wherever soft and stiff ones both take part. A cross-section is for direct capture by many phonons alone, into one final structure, and is the coefficient over √(3kT/m), with the density-of-states mass. It leaves out capture through excited or hydrogen-like states, other vibrations, Auger capture and light, so a real one can be far larger. The carrier is taken to be in its band, though many oxides trap holes by themselves. A host's atom between the sites, with an empty site beside it, has sometimes just swung aside by about 1 Å, with its bonds whole. A small v is a vacancy.", "notes_with_values_in_HSE06_unless_they_name_another_method": ["Some of these results are doubtful; see the notes after them."], "band_gap_eV": {"HSE06": 3.02, "DD-r²SCAN": 4.08, "HISS": 4.04, "r²SCAN": 1.79}, "level_above_valence_band_eV": {"HSE06": 2.49, "DD-r²SCAN": 3.09, "HISS": 3.22, "r²SCAN": 1.46}, "distance_between_the_minima_u½Å": {"HSE06": 3.52, "DD-r²SCAN": 3.67, "HISS": 3.82, "r²SCAN": 3.4}, "longest_move_of_an_atom_Å": {"HSE06": 0.17, "DD-r²SCAN": 0.18, "HISS": 0.18, "r²SCAN": 0.17}, "part_of_each_relaxation_energy_from_ions_beyond_the_cell_eV": 0.26, "states": [{"charge": 3, "net_spin_μB": 0, "structure_in_HSE06": "One Al lies 0.45 Å from a 5-fold site of Zn, with 4 O at 1.74 to 1.82 Å. A 4-fold site of O is empty, 2.43 Å from the Al.", "relaxation_energy_eV": {"HSE06": 0.96, "DD-r²SCAN": 1.06, "HISS": 1.14, "r²SCAN": 0.84}, "phonon_energy_meV": {"HSE06": 22, "DD-r²SCAN": 22, "HISS": 22, "r²SCAN": 21}, "Huang_Rhys_factor": {"HSE06": 36.0, "DD-r²SCAN": 40.0, "HISS": 43.0, "r²SCAN": 32.0}}, {"charge": 2, "net_spin_μB": 1, "structure_in_HSE06": "One Al lies 0.41 Å from a 5-fold site of Zn, with 4 O at 1.75 to 1.84 Å. A 4-fold site of O is empty, 2.40 Å from the Al.", "relaxation_is_a_rough_one_from_an_extended_curve_in": "HSE06, DD-r²SCAN, HISS and r²SCAN", "relaxation_energy_eV": {"HSE06": 0.77, "DD-r²SCAN": 0.83, "HISS": 0.89, "r²SCAN": 0.66}, "phonon_energy_meV": {"HSE06": 20, "DD-r²SCAN": 21, "HISS": 22, "r²SCAN": 18}, "Huang_Rhys_factor": {"HSE06": 30.0, "DD-r²SCAN": 30.0, "HISS": 32.0, "r²SCAN": 26.0}}], "electron_capture": {"reaction": "Al_Zn–v_O(+3) + e⁻ → Al_Zn–v_O(+2)", "centre": "attractive", "energy_released_eV": {"HSE06": 0.53, "DD-r²SCAN": 1.0, "HISS": 0.82, "r²SCAN": 0.34}, "barrier_rests_on_an_extended_curve_in": "HSE06, DD-r²SCAN, HISS and r²SCAN", "barrier_on_the_curves_eV": {"HSE06": 0.02, "DD-r²SCAN": 0.01, "HISS": 0.0, "r²SCAN": 0.04}, "Marcus's_barrier_eV": {"HSE06": 0.03, "DD-r²SCAN": 0.0, "HISS": 0.01, "r²SCAN": 0.06}, "absorbed_light_that_frees_the_carrier_eV": {"HSE06": 1.48, "DD-r²SCAN": 2.06, "HISS": 1.96, "r²SCAN": 1.18}, "doubts_on_the_cross_section": "A value over 1.7e-13 cm² passes what s-wave scattering allows at 300 K, so it only shows that the capture is very fast.", "direct_multiphonon_cross_section_at_300_K_cm²": {"HSE06": 7.6e-12, "DD-r²SCAN": 1.6e-11, "HISS": 1.9e-11, "r²SCAN": 3.2e-12}, "its_range_among_the_hybrids_in_decades": 0.4, "in_HSE06": {"coupling_eV_per_u½Å": 0.21, "coupling_taken_at": "Al_Zn–v_O(+2)", "Sommerfeld_factor_at_300_K": 21.0, "coefficient_at_300_K_cm³_per_s": 0.00018, "cross_section_cm²": {"150 K": 1.5e-11, "450 K": 5e-12}, "its_activation_energy_near_300_K_eV": -0.03}}, "hole_capture": {"reaction": "Al_Zn–v_O(+2) + h⁺ → Al_Zn–v_O(+3)", "centre": "repulsive", "energy_released_eV": {"HSE06": 2.49, "DD-r²SCAN": 3.09, "HISS": 3.22, "r²SCAN": 1.46}, "Marcus's_barrier_eV": {"HSE06": 0.77, "DD-r²SCAN": 1.21, "HISS": 1.21, "r²SCAN": 0.17}, "emitted_light_eV": {"HSE06": 1.54, "DD-r²SCAN": 2.03, "HISS": 2.08, "r²SCAN": 0.61}, "its_width_at_0_K_eV": {"HSE06": 0.44, "DD-r²SCAN": 0.45, "HISS": 0.46, "r²SCAN": 0.42}, "doubts_on_the_cross_section": "A point charge overstates the repulsion of so heavy or weakly screened a carrier.", "direct_multiphonon_cross_section_at_300_K_cm²": {"HSE06": "under 1e-24", "DD-r²SCAN": "under 1e-24", "HISS": "under 1e-24", "r²SCAN": 6.5e-24}, "in_HSE06": {"coupling_eV_per_u½Å": 0.0049, "coupling_taken_at": "Al_Zn–v_O(+2)", "Sommerfeld_factor_at_300_K": 1.3e-06}}, "agreement_between_methods": {"the_level_lies": {"in the gap's upper half": "HSE06, DD-r²SCAN, HISS and r²SCAN"}, "the_lower_barrier_on_the_curves_is": {"the electron's": "HSE06, DD-r²SCAN, HISS and r²SCAN"}, "the_electron's_capture_is": {"not inverted": "HSE06, HISS and r²SCAN", "inverted": "DD-r²SCAN"}, "the_hole's_capture_is": {"inverted": "HSE06, DD-r²SCAN, HISS and r²SCAN"}, "range_of_λ_among_the_hybrids_as_percent_of_its_mean": 16}, "atoms_in_HSE06": {"orbital_that_takes_the_carrier": "By Löwdin's projections at x = 0.5 and one k-point, which can make like atoms differ, it has 12% on In2 (mostly p), 11% on In1 (mostly p) and 10% on In3 (mostly p), and 12% on the half of the atoms that is furthest from the defect.", "bonds_and_near_distances_that_change_most_Å_from_+3_to_+2": ["In3–In2 3.619 → 3.407", "In1–In2 3.598 → 3.387", "In2–Al1 4.206 → 4.006", "Ga3–O8 2.267 → 2.166", "Zn3–O10 2.251 → 2.324", "Ga1–O7 2.044 → 1.978", "Ga2–O6 2.050 → 1.986", "Zn2–O9 2.276 → 2.339", "O5–Zn1 2.086 → 2.027"], "shortest_distances_between_a_vacancy's_neighbours_Å": ["In–In 3.60 → 3.39 (3.32 in the perfect crystal)", "In–In 3.62 → 3.41 (3.32 in the perfect crystal)", "In–In 3.62 → 3.42 (3.30 in the perfect crystal)", "In–Al 4.09 → 3.94 (3.54 in the perfect crystal)", "In–Al 4.13 → 3.97 (3.54 in the perfect crystal)", "In–Al 4.21 → 4.01 (3.57 in the perfect crystal)"], "columns": "atom | place at x = 0, in Å from the defect's middle | move to x = 1, in Å | moments at x = 0 and 1, in μB | Bader charges likewise", "nearest_atoms": ["Al1 | 0.03 0.02 1.22 | -0.01 0.00 -0.04 | 0.00 0.04 | 2.56 2.55", "O1 | 1.50 -0.81 0.78 | 0.02 -0.01 0.06 | 0.00 0.02 | -1.51 -1.52", "O2 | 0.06 1.71 0.77 | 0.00 0.02 0.06 | 0.00 0.02 | -1.51 -1.52", "O3 | -1.48 -0.86 0.88 | -0.02 -0.01 0.03 | 0.00 0.02 | -1.50 -1.51", "O4 | 0.11 0.07 3.03 | -0.01 0.00 -0.01 | 0.00 0.00 | -1.47 -1.46", "In1 | 1.79 -1.04 -2.31 | -0.10 0.06 0.06 | 0.00 0.14 | 1.94 1.78", "In2 | -1.80 -1.05 -2.42 | 0.11 0.06 0.12 | 0.00 0.17 | 1.94 1.74", "In3 | -0.01 2.10 -2.35 | 0.00 -0.12 0.08 | 0.00 0.13 | 1.94 1.80", "O5 | 1.55 0.90 -3.10 | 0.06 0.04 -0.08 | 0.00 0.06 | -1.28 -1.28", "O6 | -1.59 0.91 -3.24 | -0.06 0.03 -0.09 | 0.00 0.06 | -1.30 -1.31", "O7 | 0.00 -1.83 -3.24 | -0.01 -0.07 -0.09 | 0.00 0.06 | -1.30 -1.31", "Zn1 | 1.63 0.96 -5.18 | 0.00 0.00 -0.03 | 0.00 0.01 | 1.36 1.36", "Ga1 | -0.03 -1.90 -5.29 | 0.00 -0.01 -0.02 | 0.00 0.01 | 2.00 1.99", "Ga2 | -1.65 0.95 -5.29 | -0.02 0.00 -0.02 | 0.00 0.01 | 2.00 1.99", "O8 | -0.06 1.89 -5.49 | 0.00 -0.01 -0.09 | 0.00 0.00 | -1.34 -1.34", "Zn2 | 3.32 -1.93 -5.25 | -0.02 0.01 0.03 | 0.00 0.00 | 1.36 1.36", "Zn3 | -3.37 -1.96 -5.30 | 0.02 0.02 0.05 | 0.00 0.00 | 1.37 1.36", "Ga3 | -0.05 1.89 -7.75 | 0.00 0.01 0.01 | 0.00 0.00 | 1.99 1.99", "O9 | 3.19 -1.95 -7.52 | 0.01 0.00 -0.03 | 0.00 0.00 | -1.34 -1.34", "O10 | -3.40 -1.98 -7.55 | -0.01 -0.01 -0.02 | 0.00 0.00 | -1.33 -1.33"]}, "curves_in_HSE06": {"columns": "x | Q in u½Å | the cell's energy in eV above its own minimum, of Al_Zn–v_O(+3) | of Al_Zn–v_O(+2). Brackets mark a point that the curve leaves out, as one charge's electrons are changing their state there or before it, and a dash one that wasn't obtained.", "points": ["-1.95 | -6.88 | 2.602 | –", "-1.43 | -5.05 | 1.400 | (1.940)", "-0.94 | -3.29 | 0.599 | (1.143)", "-0.45 | -1.58 | 0.139 | (0.648)", "0.00 | 0.00 | 0.000 | (0.370)", "0.25 | 0.88 | 0.043 | (0.240)", "0.50 | 1.76 | 0.173 | 0.121", "0.75 | 2.64 | 0.390 | 0.033", "1.00 | 3.52 | 0.694 | 0.000", "1.53 | 5.38 | 1.618 | 0.176", "1.96 | 6.90 | 2.647 | 0.617", "2.42 | 8.52 | 3.986 | 1.406", "2.90 | 10.23 | (5.576) | 2.597"]}, "host_crystal": {"primitive_cell_Å": ["6.6346 0.0248 0.0275", "-1.6479 2.8543 0.0000", "1.6985 0.9806 8.6074"], "supercell_matrix": [[-2, -3, 1], [0, 3, -1], [-1, -3, -1]], "nearest_image_Å": 13.2, "means_over_directions_in_r²SCAN": {"optical_permittivity": 4.05, "static_permittivity": 11.9, "mean_longitudinal_optical_phonon_meV": 70}, "masses_of_one_band_and_valley_in_HSE06": {"electron": {"density_of_states": 0.25, "harmonic_mean": 0.25}, "hole": {"density_of_states": 2.1, "harmonic_mean": 1.7}}}, "notes_on_the_results": {"notes_with_values_in_HSE06_unless_they_name_another_method": ["Al_Zn–v_O(+2) is never the lowest charge (a negative U), by at least 0.15 eV: +3 and +1 are equal at 2.34 eV from the valence band's edge, though their lowest states and its own aren't all on one kind of site.", "In the search for starts this pair at +3 and +2 lay above its separated parts at every Fermi level, so there it isn't bound, and would last only while they can't move."]}, "run_times": ["HSE06 relaxation and search for lower electronic states in our DFT code, 3 runs (167 atoms): 20 to 33 s each on one H200.", "HSE06 in our DFT code: both charges' relaxations, the points of both curves, and the searches for lower electronic states (167 atoms): 194 s on one H200.", "HSE06 relaxation of the perfect supercell, and band edges in the primitive cell, in our DFT code (168 atoms): 20 s on one H200.", "HSE06 electron–phonon couplings with the band edges in our DFT code (167 atoms): 131 s on one H200.", "DD-r²SCAN in our DFT code: both charges' relaxations, the points of both curves, and the searches for lower electronic states (167 atoms): 260 s on one H200.", "DD-r²SCAN relaxation of the perfect supercell, and band edges in the primitive cell, in our DFT code (168 atoms): 27 s on one H200.", "HISS in our DFT code: both charges' relaxations, the points of both curves, and the searches for lower electronic states (167 atoms): 244 s on one H200.", "HISS relaxation of the perfect supercell, and band edges in the primitive cell, in our DFT code (168 atoms): 41 s on one H200.", "r²SCAN in our DFT code: both charges' relaxations, the points of both curves, and the searches for lower electronic states (167 atoms): 1,343 s on 32 vCPUs (Intel Xeon).", "r²SCAN relaxation of the perfect supercell, and band edges in the primitive cell, in our DFT code (168 atoms): 18 s on 32 vCPUs (AMD EPYC)."]}